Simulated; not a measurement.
{"formula": "TaMo2O8", "space_group": "Cm", "property": "electric field gradients and quadrupole couplings", "method": {"name": "r²SCAN+U (U = 2.7 eV on Mo)", "program": "dft", "known_error": "In our tests on 74 crystals, none a known magnet or with a U, 83 quadrupole couplings lay typically 10% from the measured ones, but small ones can be far off, and in four salts with nearly degenerate d orbitals Fe's Mössbauer splittings were mostly 1.6 to 3 times too large."}, "notes": ["The gradients are for atoms at rest. Vzz is the tensor's principal value of largest size. A coupling is the size of eQVzz/h, for the isotope's tabulated quadrupole moment Q (Stone, IAEA, INDC(NDS)-0833, 2021). A site's number counts its element's sites in the structure's order.", "Spin–orbit coupling is left out, which can move the gradients at and beside Ta. In our tests it moved some heavy elements' by next to nothing, and Bi's in Bi₂Se₃ by over half.", "The gradients are those of the magnetic state, whose order, uneven filling of the orbitals or slight distortion can give a site a gradient or an asymmetry that the structure's symmetry forbids. Where it makes a site's atoms differ, the largest is given. An NQR line leaves out the hyperfine field of that order, which would split it.", "The remaining notes are on the crystal's structure and ground state.", "The gap in r²SCAN+U may be too narrow, but a U on Mo or W can also open a gap in a crystal that is really a metal.", "r²SCAN+U can choose the wrong magnetic order, or give one to a crystal that really has none.", "A U can give moments to a compound with one d electron that really has none, as it does the metal SrVO₃, and VO₂, whose ions really pair."], "caution": "Some of these results are doubtful; see the notes after them.", "structure": {"cell": {"a": 9.422, "b": 5.897, "c": 6.394, "beta": 96.23}, "sites": [["Ta", "2a", 0, 0, 0], ["Mo", "2a", 0.3616, 0, 0.3067], ["Mo", "2a", 0.6281, 0, 0.7107], ["O", "2a", 0.175, 0, 0.2405], ["O", "2a", 0.4055, 0, 0.5824], ["O", "2a", 0.6747, 0, 0.4629], ["O", "2a", 0.8196, 0, 0.8571], ["O", "4b", 0.0837, 0.2287, 0.8494], ["O", "4b", 0.4308, 0.2475, 0.1986]], "relaxed_in": "r²SCAN+U (U = 2.7 eV on Mo)", "starting_structure": "a calculated one from the Alexandria database"}, "values": {"sites": {"Ta": {"Vzz_1e21_V_per_m2": 10.6, "asymmetry": 0.9, "isotope": "181Ta", "quadrupole_coupling_size_MHz": 809, "highest_NQR_line_MHz": 158}, "Mo1": {"Vzz_1e21_V_per_m2": 5.01, "asymmetry": 0.05, "isotope": "95Mo", "quadrupole_coupling_size_MHz": 2.66, "highest_NQR_line_MHz": 0.798}, "Mo2": {"Vzz_1e21_V_per_m2": -6.97, "asymmetry": 0.98, "isotope": "95Mo", "quadrupole_coupling_size_MHz": 3.71, "highest_NQR_line_MHz": 0.985}, "O1": {"Vzz_1e21_V_per_m2": 3.96, "asymmetry": 0.17, "Vzz_axis": "towards a neighbouring Mo", "isotope": "17O", "quadrupole_coupling_size_MHz": 2.45, "highest_NQR_line_MHz": 0.73}, "O2": {"Vzz_1e21_V_per_m2": 3.47, "asymmetry": 0.33, "Vzz_axis": "at 29° to its shortest bond (to Mo)", "isotope": "17O", "quadrupole_coupling_size_MHz": 2.15, "highest_NQR_line_MHz": 0.631}, "O3": {"Vzz_1e21_V_per_m2": 2.71, "asymmetry": 0.63, "Vzz_axis": "at 81° to its shortest bond (to Mo)", "isotope": "17O", "quadrupole_coupling_size_MHz": 1.68, "highest_NQR_line_MHz": 0.472}, "O4": {"Vzz_1e21_V_per_m2": 4.0, "asymmetry": 0.22, "Vzz_axis": "along its bonds to Mo and Ta", "isotope": "17O", "quadrupole_coupling_size_MHz": 2.47, "highest_NQR_line_MHz": 0.736}, "O5": {"Vzz_1e21_V_per_m2": 4.73, "asymmetry": 0.34, "Vzz_axis": "along its bonds to Mo and Ta", "isotope": "17O", "quadrupole_coupling_size_MHz": 2.93, "highest_NQR_line_MHz": 0.86}, "O6": {"Vzz_1e21_V_per_m2": 4.13, "asymmetry": 0.44, "Vzz_axis": "towards a neighbouring Mo", "isotope": "17O", "quadrupole_coupling_size_MHz": 2.56, "highest_NQR_line_MHz": 0.741}}}, "ground_state": {"method": "r²SCAN+U", "program": "dft", "energy_above_hull_meV_per_atom": 44, "magnetic_order": "antiferromagnetic"}, "notes_on_the_results": {"notes": ["By Löwdin's projections, O4's p orbital along the axis of Vzz holds 1.55 electrons, and the two across it 1.67 each on average; O5's p orbital along the axis of Vzz holds 1.55 electrons, and the two across it 1.69 each on average; O6's p orbital along the axis of Vzz holds 1.54 electrons, and the two across it 1.66 each on average. These counts move charge from anions to cations, so they compare only between sites with like neighbours, and to about 0.03 electron. In our tests an imbalance of under 0.2 electron followed the gradient poorly.", "Where the asymmetry is near 1, Vzz's sign and axis say little.", "The remaining notes are on the crystal's structure and ground state.", "The electrons with a U may settle in several states, and this is the lowest that a search found in this cell."]}, "run_times": {"this_property": ["r²SCAN+U single point with electric field gradients (22 atoms, 120 k-points, spin-polarised): 85 s on 16 vCPUs (Intel Xeon).", "r²SCAN+U single point (22 atoms, 120 k-points, spin-polarised): 47 s on 16 vCPUs (AMD EPYC).", "Together these used 35 vCPU-minutes."]}}